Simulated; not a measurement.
{"formula": "C5H4N2O2", "space_group": "Pnma", "property": "refractive index and optical absorption", "method": {"name": "r²SCAN+rVV10 by independent particles, moved to HSE06's gap, without excitons, local fields, phonons or spin–orbit coupling", "program": "dft", "known_error": "In our tests on three crystals of molecules or rare-gas atoms the refractive index was 6 to 9% too high, partly because their relaxed cells are denser than the measured ones."}, "notes": ["Local fields, which are strong in a molecule or a molecular ion, would lower the index most along its bonds, and can halve the birefringence, though they hardly changed a carbonate's.", "The onsets rest on HSE06's gap, which is too narrow in such crystals, and leave out excitons, which lower a real edge and so take back much of that error, or reverse it. In our two tests, that gap lay 0.3 and 0.4 eV above the measured edge of absorption.", "Coordinates of k are in the reciprocal axes of the conventional cell.", "The remaining notes are on the crystal's structure and ground state.", "In a crystal of molecules, the gap in r²SCAN+rVV10 was typically 35 to 45% narrower than by G₀W₀ in our tests."], "structure": {"cell": {"a": 11.278, "b": 6.087, "c": 7.264}, "sites": [["C", "4c", 0.0343, 0.25, 0.1467], ["C", "4c", 0.2304, 0.25, 0.6796], ["C", "4c", 0.3127, 0.25, 0.3921], ["C", "4c", 0.3439, 0.25, 0.756], ["C", "4c", 0.4251, 0.25, 0.4703], ["H", "4c", 0.091, 0.25, 0.3963], ["H", "4c", 0.1514, 0.25, 0.765], ["H", "4c", 0.2986, 0.25, 0.2447], ["H", "4c", 0.3558, 0.25, 0.9043], ["O", "4c", 0.0114, 0.25, 0.3243], ["O", "4c", 0.1335, 0.25, 0.0798], ["N", "4c", 0.2159, 0.25, 0.4974], ["N", "4c", 0.4409, 0.25, 0.6524]], "relaxed_in": "r²SCAN+rVV10", "starting_structure": "a measured one from the Crystallography Open Database"}, "values": {"refractive_index_at_long_wavelengths": 1.74, "electronic_permittivity": 3.04, "refractive_index_at_589_nm": 1.78, "refractive_index_at_589_nm_by_polarisation": {"along a": 1.93, "along b": 1.47, "along c": 1.91}, "birefringence_at_long_wavelengths": 0.42, "birefringence_at_589_nm": 0.461, "abbe_number": 26, "onset_of_direct_absorption_at_1_per_μm_eV": 4.15, "onset_above_band_gap_eV": 0.21, "onset_of_direct_absorption_at_10_per_μm_eV": 4.84, "direct_absorption_at_589_nm_per_μm": 0, "efficiency_of_an_ideal_solar_cell_0.5_μm_thick_by_direct_absorption_percent": 0.0}, "ground_state": {"method": "r²SCAN+rVV10", "program": "dft", "energy_above_hull_meV_per_atom": 244, "magnetic_order": "none"}, "notes_on_the_results": {"notes": ["Every transition is moved up by 1.24 eV, which makes the least direct gap 4.02 eV, as in HSE06. The band gap in HSE06 is 3.94 eV, and without phonons nothing is absorbed between the two.", "The transition across r²SCAN+rVV10's least direct gap, at a point near k = (0, 0, 0.35), is weak: its Kane energy 2|p|²/m is 0.04 eV, as a mean over polarisations (0.00 along a, 0.13 along b and 0.00 along c). The first transition at that point whose mean Kane energy is 1 eV or more lies 0.97 eV higher.", "Some polarisation reaches 1 per μm at 4.04 eV, and at 4.57 eV all of them do, a spread of 0.53 eV. By axis, it is first reached at 4.27 eV along a, 4.04 eV along b and 4.57 eV along c.", "Up to 11 eV, the mean ε₂, smoothed by 0.1 eV, has 7 peaks, of which the lowest in energy and the most prominent are 4.4 at 5.6 eV, 3.0 at 6.8 eV, 2.4 at 8.0 eV and 2.1 at 9.2 eV.", "The remaining notes are on the crystal's structure and ground state.", "Its volume ends 5% smaller than in the measured structure from which it began. The calculation leaves out thermal and zero-point expansion.", "Another structure of this formula, a measured one (COD 2237770) in space group P2_1/m, made of separate C₅H₄O₂N₂ molecules whose atoms are bonded differently, lies 15 meV per atom below the crystal."]}, "run_times": {"this_property": ["HSE06 single point with band energies (52 atoms, 16 k-points, bands at 5 k-points): 28 s on 16 vCPUs (Intel Xeon).", "r²SCAN+rVV10 single point with independent-particle optics (52 atoms, 36 k-points, 18-point k-mesh for the optics, 215 bands, k·p interpolation between the k-points): 66 s on 16 vCPUs (Intel Xeon).", "r²SCAN+rVV10 single point with independent-particle optics (52 atoms, 36 k-points, 1 k-point for the optics, 72 empty bands): 33 s on 16 vCPUs (Intel Xeon).", "Together these used 34 vCPU-minutes."]}}